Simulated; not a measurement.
{"formula": "KLi4AlO4", "space_group": "P2_1/c", "property": "electric field gradients and quadrupole couplings", "method": {"name": "r²SCAN", "program": "dft", "known_error": "In our tests on 74 crystals, 83 quadrupole couplings of various elements lay typically 10% from the measured ones, and within 25% four times in five, though small ones can be far off."}, "notes": ["The gradients are for atoms at rest. Vzz is the tensor's principal value of largest size. A coupling is the size of eQVzz/h, for the isotope's tabulated quadrupole moment Q (Stone, IAEA, INDC(NDS)-0833, 2021). A site's number counts its element's sites in the structure's order.", "The remaining notes are on the crystal's structure and ground state.", "The gap in r²SCAN is typically 20 to 30% too narrow, by our tests."], "caution": "Some of these results are doubtful; see the notes after them.", "structure": {"cell": {"a": 5.514, "b": 15.331, "c": 10.985, "beta": 109.67}, "sites": [["K", "4e", 0.0489, 0.073, 0.1673], ["K", "4e", 0.4062, 0.7026, 0.2733], ["Li", "4e", 0.0607, 0.5772, 0.0427], ["Li", "4e", 0.0884, 0.6231, 0.7712], ["Li", "4e", 0.1073, 0.7389, 0.4777], ["Li", "4e", 0.2144, 0.1613, 0.6261], ["Li", "4e", 0.3113, 0.5205, 0.9232], ["Li", "4e", 0.328, 0.6205, 0.6276], ["Li", "4e", 0.3587, 0.0661, 0.9772], ["Li", "4e", 0.4718, 0.1535, 0.4924], ["Al", "4e", 0.1899, 0.2268, 0.8799], ["Al", "4e", 0.3841, 0.0165, 0.7033], ["O", "4e", 0.038, 0.1341, 0.9211], ["O", "4e", 0.0485, 0.0366, 0.6394], ["O", "4e", 0.0661, 0.2371, 0.7091], ["O", "4e", 0.0982, 0.1814, 0.4497], ["O", "4e", 0.4414, 0.5639, 0.1017], ["O", "4e", 0.4498, 0.6099, 0.8251], ["O", "4e", 0.4706, 0.7157, 0.5515], ["O", "4e", 0.4981, 0.0031, 0.1314]], "relaxed_in": "r²SCAN", "starting_structure": "a calculated one from the Materials Project"}, "values": {"sites": {"K1": {"Vzz_1e21_V_per_m2": -1.68, "asymmetry": 0.56, "isotope": "39K", "quadrupole_coupling_size_MHz": 2.45, "highest_NQR_line_MHz": 1.28}, "K2": {"Vzz_1e21_V_per_m2": -2.09, "asymmetry": 0.18, "isotope": "39K", "quadrupole_coupling_size_MHz": 3.05, "highest_NQR_line_MHz": 1.53}, "Li1": {"Vzz_1e21_V_per_m2": -0.21, "asymmetry": 0.38, "isotope": "7Li", "quadrupole_coupling_size_MHz": 0.205, "highest_NQR_line_MHz": 0.105}, "Li2": {"Vzz_1e21_V_per_m2": -0.074, "asymmetry": 0.76, "isotope": "7Li", "quadrupole_coupling_size_MHz": 0.072, "highest_NQR_line_MHz": 0.039}, "Li3": {"Vzz_1e21_V_per_m2": 0.26, "asymmetry": 0.64, "isotope": "7Li", "quadrupole_coupling_size_MHz": 0.255, "highest_NQR_line_MHz": 0.136}, "Li4": {"Vzz_1e21_V_per_m2": 0.3, "asymmetry": 0.65, "isotope": "7Li", "quadrupole_coupling_size_MHz": 0.294, "highest_NQR_line_MHz": 0.157}, "Li5": {"Vzz_1e21_V_per_m2": -0.166, "asymmetry": 0.9, "isotope": "7Li", "quadrupole_coupling_size_MHz": 0.161, "highest_NQR_line_MHz": 0.091}, "Li6": {"Vzz_1e21_V_per_m2": 0.18, "asymmetry": 0.44, "isotope": "7Li", "quadrupole_coupling_size_MHz": 0.174, "highest_NQR_line_MHz": 0.09}, "Li7": {"Vzz_1e21_V_per_m2": 0.37, "asymmetry": 0.53, "isotope": "7Li", "quadrupole_coupling_size_MHz": 0.358, "highest_NQR_line_MHz": 0.187}, "Li8": {"Vzz_1e21_V_per_m2": -0.135, "asymmetry": 0.62, "isotope": "7Li", "quadrupole_coupling_size_MHz": 0.13, "highest_NQR_line_MHz": 0.069}, "Al1": {"Vzz_1e21_V_per_m2": -0.58, "asymmetry": 0.83, "Vzz_axis": "at 80° to its shortest bond (to O)", "isotope": "27Al", "quadrupole_coupling_size_MHz": 2.07, "highest_NQR_line_MHz": 0.563}, "Al2": {"Vzz_1e21_V_per_m2": -1.66, "asymmetry": 0.36, "Vzz_axis": "at 14° to its shortest bond (to O)", "isotope": "27Al", "quadrupole_coupling_size_MHz": 5.88, "highest_NQR_line_MHz": 1.72}, "O1": {"Vzz_1e21_V_per_m2": -1.42, "asymmetry": 0.81, "isotope": "17O", "quadrupole_coupling_size_MHz": 0.881, "highest_NQR_line_MHz": 0.24}, "O2": {"Vzz_1e21_V_per_m2": -1.58, "asymmetry": 0.52, "isotope": "17O", "quadrupole_coupling_size_MHz": 0.975, "highest_NQR_line_MHz": 0.279}, "O3": {"Vzz_1e21_V_per_m2": 2.11, "asymmetry": 0.96, "isotope": "17O", "quadrupole_coupling_size_MHz": 1.31, "highest_NQR_line_MHz": 0.349}, "O4": {"Vzz_1e21_V_per_m2": -1.17, "asymmetry": 0.96, "isotope": "17O", "quadrupole_coupling_size_MHz": 0.727, "highest_NQR_line_MHz": 0.193}, "O5": {"Vzz_1e21_V_per_m2": 1.33, "asymmetry": 0.67, "isotope": "17O", "quadrupole_coupling_size_MHz": 0.821, "highest_NQR_line_MHz": 0.229}, "O6": {"Vzz_1e21_V_per_m2": 1.62, "asymmetry": 0.68, "isotope": "17O", "quadrupole_coupling_size_MHz": 1.0, "highest_NQR_line_MHz": 0.28}, "O7": {"Vzz_1e21_V_per_m2": -1.75, "asymmetry": 0.48, "isotope": "17O", "quadrupole_coupling_size_MHz": 1.09, "highest_NQR_line_MHz": 0.313}, "O8": {"Vzz_1e21_V_per_m2": 1.28, "asymmetry": 0.75, "isotope": "17O", "quadrupole_coupling_size_MHz": 0.794, "highest_NQR_line_MHz": 0.219}}}, "ground_state": {"method": "r²SCAN", "program": "dft", "energy_above_hull_meV_per_atom": 3, "magnetic_order": "none"}, "notes_on_the_results": {"notes": ["By Löwdin's projections, Al1's p orbital along the axis of Vzz holds 0.49 electrons, and the two across it 0.48 each on average; Al2's p orbital along the axis of Vzz holds 0.48 electrons, and the two across it 0.48 each on average. These counts move charge from anions to cations, so they compare only between sites with like neighbours, and to about 0.03 electron. In our tests an imbalance of under 0.2 electron followed the gradient poorly.", "Where the asymmetry is near 1, Vzz's sign and axis say little."]}, "run_times": {"this_property": ["r²SCAN single point with electric field gradients (80 atoms, 48 k-points): 32 s on 16 vCPUs (AMD EPYC).", "r²SCAN single point (80 atoms, 48 k-points): 53 s on 16 vCPUs (AMD EPYC).", "Together these used 23 vCPU-minutes."]}}